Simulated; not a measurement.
{"formula": "CuMg30MnO32", "space_group": "P4/mmm", "property": "effective masses", "method": {"name": "r²SCAN+U without spin–orbit coupling or phonons, as the bare bands' conductivity masses, averaged over each edge's carriers at 300 K", "program": "The DFT code and BoltzTraP2 26.3.1"}, "notes": ["A carrier's mass is the harmonic mean over directions.", "The distance to the next band is the least at one k-point, among the states within 0.1 eV of the edge.", "A density-of-states mass is that of one band with both spins which would hold as many carriers.", "The moments are held in their order, which a real crystal may have lost at 300 K. Another order, even of nearly the same energy, can halve or double a heavy mass.", "Values are capped at 50 mₑ. A heavier mass is only rough, and the interpolation's noise can make it far too light.", "The calculated cell is nearly 32 copies of a smaller one. That folds the bands, so the next band can be the same one, brought from another wavevector.", "These masses can depend strongly on the U, and with the same U two codes differed by a quarter in one of our tests. Real carriers in such a crystal may hop as small polarons, which are left out.", "The remaining notes are on the crystal's structure and ground state.", "r²SCAN binds monovalent Cu in oxides too weakly against divalent Cu and the metal, by about 0.1 eV for each Cu atom in our test against measurement. So it makes Cu₂O unstable against CuO and Cu, though the real one is stable.", "r²SCAN+U can choose the wrong magnetic order, or give one to a crystal that really has none."], "caution": "Some of these results are doubtful; see the notes after them.", "structure": {"cell": {"a": 8.444, "c": 8.39}, "sites": [["Cu", "1a", 0, 0, 0], ["Mg", "1c", 0.5, 0.5, 0], ["Mg", "1d", 0.5, 0.5, 0.5], ["Mg", "2e", 0, 0.5, 0.5], ["Mg", "2f", 0, 0.5, 0], ["Mg", "4j", 0.2493, 0.2493, 0], ["Mg", "4k", 0.2509, 0.2509, 0.5], ["Mg", "8s", 0.2516, 0, 0.2473], ["Mg", "8t", 0.2501, 0.5, 0.2495], ["Mn", "1b", 0, 0, 0.5], ["O", "2g", 0, 0, 0.2436], ["O", "2h", 0.5, 0.5, 0.2503], ["O", "4i", 0, 0.5, 0.2507], ["O", "4l", 0.2578, 0, 0], ["O", "4m", 0.2539, 0, 0.5], ["O", "4n", 0.2509, 0.5, 0], ["O", "4o", 0.2505, 0.5, 0.5], ["O", "8r", 0.2494, 0.2494, 0.2502]], "relaxed_in": "r²SCAN+U (U = 1.7 eV on Mn)", "starting_structure": "a calculated one from the Materials Project"}, "values": {"electron_mass_mₑ": 0.99, "electron_masses_by_direction_mₑ": {"in the ab plane": 46, "along c": 0.34}, "electron_density_of_states_mass_mₑ": 2.1, "effective_density_of_conduction_states_at_300_K_per_cm3": 7.6e+19, "distance_to_the_next_conduction_band_of_its_spin_eV": 3.64, "distance_to_the_conduction_bottom_of_the_other_spin_eV": 3.05, "hole_mass_mₑ": 36, "hole_masses_by_direction_mₑ": {"in the ab plane": 24, "along c": "over 50"}, "hole_density_of_states_mass_mₑ": 6.7, "effective_density_of_valence_states_at_300_K_per_cm3": 4.3e+20, "distance_to_the_next_valence_band_of_its_spin_eV": 0.17, "distance_to_the_valence_top_of_the_other_spin_eV": 0.48}, "ground_state": {"method": "r²SCAN+U", "program": "dft", "energy_above_hull_meV_per_atom": 17, "magnetic_order": "ferrimagnetic", "kind_of_order_is_decided_in_this_method": false}, "notes_on_the_results": {"notes": ["Holes: 24.4 mₑ in the ab plane and 660 along c, with a harmonic mean of 35.9. Their density-of-states mass, that of one band with both spins which would hold as many carriers as all their valleys do, is 6.68 mₑ. At the edge's own wavevector, the next band of its spin lies 0.22 eV lower. Among the states within 0.1 eV of the edge, that vertical distance falls to about 0.17 eV. The other spin's edge lies about 0.48 eV lower.", "The gap of these bands, 0.61 eV, is well under HSE06's, 2.05, but HSE06 can overstate the gaps of such compounds, so either may be the nearer.", "The remaining notes are on the crystal's structure and ground state.", "The magnetic order is undecided, since the lowest states are too close to rank with confidence.", "The crystal has moments on Cu, which has no U, and in our tests on such compounds the gap in r²SCAN+U was typically a third of HSE06's."], "on_the_method": {"known_error": "We have no test on magnets or on bands as narrow as its holes', whose masses depend strongly on the functional and the U, and whose real carriers often hop as small polarons."}}, "run_times": {"this_property": ["r²SCAN+U single point with band energies, 9 runs (64 atoms, 96 k-points, spin-polarised): from 44 s (bands at 18 k-points) to 7.5 min (bands at 160 k-points) on 16 vCPUs, summing to 37 min.", "BoltzTraP2, band interpolation and Boltzmann transport (64 atoms, 5 bands, 485 irreducible k-points): 9 s on 4 vCPUs (AMD EPYC).", "Together these used 9.8 vCPU-hours."]}}